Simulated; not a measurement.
{"formula": "K4(Se2)(SeH)2", "space_group": "C2/m", "property": "orbital make-up of the electronic states", "method": {"name": "r²SCAN+rVV10, with Löwdin's projections of the states", "program": "our DFT code", "known_error": "In our tests on 61 crystals, our DFT code and VASP agreed within 0.05 eV on a centre and 1 point on a share nine times in ten, but another choice of orbitals often changes a share by 10 to 60% of itself, and typically moves a centre by 0.1 eV, or by 0.3 for an early metal's d and 0.7 for a metal's p."}, "notes": ["Our DFT code projects the states on free atoms' orbitals, made orthogonal by Löwdin's method, and our own script averages over energy, so counts and shares are approximate.", "A shell's centre is the mean energy of the middle 80% of its filled states, over all its element's atoms, and its marks are the means around their 10% and 90% points. Its count includes its share of the bonds, so a formally empty shell has one too.", "Energies are from the valence-band top, and states are counted down to −12 eV, or −17 for K 3p and Se 4p. A shell may have gaps between its marks, so its centre is a mean and needn't be a level. Weight in a distant band can pull a mark far out, and the centre too.", "The shares of the highest filled and the lowest empty state are means over any states that are degenerate with them. Those within 0.3 eV can differ, since a flatter band nearby can outweigh that state.", "The rest of the states lies in shells that aren't named, such as most elements' outer s, or in no orbital, as between the atoms. At the lowest empty state it is so large that the named shells are a poor description. Most metals' empty p shells aren't projected on, so their neighbours' counts and shares take in part of that weight.", "These states are calculated without spin–orbit coupling, which would split Se 4p.", "The remaining notes are on the crystal's structure and ground state.", "The gap in r²SCAN+rVV10 is typically 20 to 30% too narrow, by our tests."], "structure": {"cell": {"a": 11.316, "b": 4.781, "c": 11.101, "beta": 111.41}, "sites": [["K", "4i", 0.0842, 0, 0.3946], ["K", "4i", 0.3248, 0, 0.8769], ["H", "4i", 0.3113, 0, 0.2177], ["Se", "4i", 0.0441, 0, 0.9168], ["Se", "4i", 0.3638, 0, 0.3602]], "relaxed_in": "r²SCAN+rVV10", "starting_structure": "a calculated one from the Alexandria database"}, "values": {"filled_shells": {"K 3p": {"electrons_per_atom": 6.0, "centre_eV": -14.15, "lower_mark_eV": -14.5, "upper_mark_eV": -13.7}, "H 1s": {"electrons_per_atom": 0.6, "centre_eV": -5.33, "lower_mark_eV": -5.7, "upper_mark_eV": -4.6}, "Se 4p": {"electrons_per_atom": 4.9, "centre_eV": -2.26, "lower_mark_eV": -5.0, "upper_mark_eV": -0.5}}, "shares_within_0.3_eV_of_the_valence_band_top_percent": {"Se 4p": 97, "the rest": 3}, "shares_within_0.3_eV_of_the_conduction_band_bottom_percent": {"Se 4p": 61, "H 1s": 1, "the rest": 38}, "shares_of_the_highest_filled_state_percent": {"Se 4p": 99, "the rest": 1}, "shares_of_the_lowest_empty_state_percent": {"Se 4p": 45, "H 1s": 1, "the rest": 54}}, "ground_state": {"method": "r²SCAN+rVV10", "program": "our DFT code", "energy_above_hull_meV_per_atom": 35, "magnetic_order": "none"}, "notes_on_the_results": {"notes": ["The highest energy at which K 3p holds most of the states is −13.82 eV, and the next band begins 0.15 eV above that."]}, "run_times": {"this_property": ["Our DFT code, r²SCAN+rVV10 single point with density of states (10 atoms, 6×6×6 k-mesh, 13×13×13 k-mesh for the density of states): 93 s on 16 vCPUs (Intel Xeon)."]}}